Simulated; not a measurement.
{"formula": "SrSe", "space_group": "Fm-3m", "property": "Seebeck coefficient against doping and temperature", "of": {"carriers": "electrons"}, "method": {"name": "Boltzmann equation at a constant relaxation time, on r²SCAN's bands with spin–orbit coupling and without rVV10", "program": "The DFT code and BoltzTraP2 26.3.1"}, "notes": ["BoltzTraP2 interpolated the bands from 108 k-points that symmetry leaves distinct, and misses further points near the edges by about 1 meV.", "Each mass is that of one parabolic band with as many electrons and the same conductivity or Seebeck coefficient.", "While one sign of carrier conducts, the coefficient depends on how the relaxation time changes with energy, and not on its length. The second set of values has scattering in proportion to the density of states, which in doped crystals missed measurements by more, nearly always falling short, and sometimes had the wrong sign.", "The highest power factor is sought among the dopings of 10¹⁷ to 10²¹ per cm³ that give the coefficient the carriers' own sign, and leave the Fermi level within 0.5 eV of the gap.", "Doping only moves the Fermi level in the static crystal's bands, which is crude at 10²¹ per cm³. Phonon drag and polarons are left out, and whether the crystal can be so doped or so heated isn't calculated.", "The remaining notes are on the crystal's structure and ground state.", "The gap in r²SCAN+rVV10 is typically 20 to 30% too narrow, by our tests."], "caution": "Some of these results are doubtful; see the notes after them.", "values": {"net_doping_per_cm3": [1e+18, 1e+19, 1e+20, 1e+21], "seebeck_coefficient_microvolt_per_K": {"300 K": [-490, -295, -121, -30], "600 K": [-581, -383, -194, -59], "900 K": [-634, -436, -243, -86]}, "seebeck_coefficient_with_scattering_by_density_of_states_microvolt_per_K": {"300 K": [-441, -248, -88, -18], "600 K": [-533, -336, -153, -36], "900 K": [-585, -388, -198, -55]}, "conductivity_over_relaxation_time_1e18_per_ohm_m_s": {"300 K": [0.071, 0.71, 7.0, 64], "600 K": [0.07, 0.69, 6.9, 64], "900 K": [0.068, 0.68, 6.7, 63]}, "fermi_level_above_the_conduction_band_bottom_eV": {"300 K": [-0.08, -0.02, 0.07, 0.35], "600 K": [-0.22, -0.1, 0.04, 0.35], "900 K": [-0.38, -0.2, 0.0, 0.34]}, "conductivity_mass_in_electron_masses": {"300 K": [0.4, 0.4, 0.4, 0.44], "600 K": [0.41, 0.41, 0.41, 0.44], "900 K": [0.41, 0.41, 0.42, 0.45]}, "seebeck_mass_in_electron_masses": {"300 K": [0.98, 0.98, 0.98, 1.0], "600 K": [0.98, 0.98, 0.99, 1.0], "900 K": [0.99, 0.99, 0.99, 1.0]}, "highest_power_factor_over_relaxation_time_1e10_W_per_m_K2_s": {"300 K": 10, "600 K": 29, "900 K": 51}, "doping_at_that_power_factor_per_cm3": {"300 K": 9e+19, "600 K": 2e+20, "900 K": 4e+20}, "seebeck_coefficient_at_that_power_factor_microvolt_per_K": {"300 K": -128, "600 K": -134, "900 K": -135}, "gap_of_these_bands_eV": 2.51}, "structure": {"cell": {"a": 6.243}, "sites": [["Sr", "4a", 0, 0, 0], ["Se", "4b", 0.5, 0.5, 0.5]], "relaxed_in": "r²SCAN+rVV10", "starting_structure": "a measured one from the Crystallography Open Database"}, "ground_state": {"method": "r²SCAN+rVV10", "program": "dft", "energy_above_hull_meV_per_atom": 0, "magnetic_order": "none"}, "notes_on_the_results": {"notes": ["The bands have a gap of 2.51 eV, against a gap of 2.64 eV without spin–orbit coupling.", "Within 0.3 eV of their bottom, the conduction bands have minima at X (3 valleys). Valleys with a barrier of under 15 meV between them count as one."], "on_the_method": {"known_error": "In our only tests with gaps over 1 eV in r²SCAN, on three oxides and TiCoSb, whose gaps reach 2.2 eV, it fell short of all 14 measured coefficients, typically by a third."}}, "run_times": {"this_property": ["r²SCAN single point, 2 runs (2 atoms): 4 s (5×5×5 k-mesh) and 5 s (9×9×9 k-mesh) on 4 vCPUs (AMD EPYC).", "r²SCAN single point with band energies, 2 runs (2 atoms, 5×5×5 k-mesh): 3 s (bands at 6 k-points) and 5 s (bands at 46 k-points) on 4 vCPUs (AMD EPYC).", "r²SCAN+SOC single point with band energies, 3 runs (2 atoms, 5×5×5 k-mesh): from 5 s (bands at 35 k-points) to 8 s (bands at 71 k-points) on 4 vCPUs (AMD EPYC), summing to 19 s.", "BoltzTraP2, band interpolation and Boltzmann transport (2 atoms, 4 bands, 108 irreducible k-points): 5 s on 4 vCPUs (AMD EPYC).", "BoltzTraP2, band interpolation and search for valleys (2 atoms, 4 bands, 108 irreducible k-points): 3 s on 4 vCPUs (AMD EPYC).", "Together these used 2.9 vCPU-minutes."]}}